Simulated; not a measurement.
{"formula": "Ge3SeS2", "space_group": "P2_1/m", "property": "refractive index and optical absorption", "method": {"name": "r²SCAN+rVV10 by independent particles, moved to HSE06's gap, without excitons, local fields, phonons or spin–orbit coupling", "program": "dft", "known_error": "In our tests on 54 crystals with direct gaps over 1.2 eV, it missed the refractive index measured below the gap by 3% on average, while Abbe numbers were about a quarter too high, and absorption near the edge was often only half the measured."}, "notes": ["Local fields would lower the index and the absorption most for light polarised perpendicular to its chains.", "Coordinates of k are in the reciprocal axes of the conventional cell."], "caution": "Some of these results are doubtful; see the notes after them.", "structure": {"cell": {"a": 5.785, "b": 3.664, "c": 12.435, "beta": 98.87}, "sites": [["Ge", "2e", 0.1215, 0.25, 0.1519], ["Ge", "2e", 0.255, 0.25, 0.4931], ["Ge", "2e", 0.3393, 0.25, 0.8312], ["Se", "2e", 0.5227, 0.25, 0.2841], ["S", "2e", 0.7333, 0.25, 0.9491], ["S", "2e", 0.9478, 0.25, 0.6117]], "relaxed_in": "r²SCAN+rVV10", "starting_structure": "a calculated one from the Alexandria database"}, "values": {"refractive_index_at_long_wavelengths": 3.53, "electronic_permittivity": 12.5, "refractive_index_at_589_nm": 4.34, "refractive_index_at_589_nm_by_polarisation": {"at 12° from c": 3.9, "along b": 4.35, "at 21° from a": 4.75}, "birefringence_at_long_wavelengths": 0.336, "birefringence_at_589_nm": 0.851, "abbe_number": null, "onset_of_direct_absorption_at_1_per_μm_eV": 1.32, "onset_above_band_gap_eV": 0.43, "onset_of_direct_absorption_at_10_per_μm_eV": 2.06, "direct_absorption_at_589_nm_per_μm": 11, "efficiency_of_an_ideal_solar_cell_0.5_μm_thick_by_direct_absorption_percent": 18.8}, "ground_state": {"method": "r²SCAN+rVV10", "program": "dft", "energy_above_hull_meV_per_atom": 64, "magnetic_order": "none"}, "notes_on_the_results": {"notes": ["Every transition is moved up by 0.30 eV, which makes the least direct gap 1.28 eV, as in HSE06. The band gap in HSE06 is 0.90 eV, and without phonons nothing is absorbed between the two.", "The transition across r²SCAN+rVV10's least direct gap, at a point near k = (0.32, 0, 0.31), is allowed: its Kane energy 2|p|²/m is 2.61 eV, as a mean over polarisations.", "Some polarisation reaches 1 per μm at 1.28 eV, and at 1.83 eV all of them do, a spread of 0.55 eV. The first polarisation lies at 13° from a and the last along b, 90° apart.", "Up to 8 eV, the mean ε₂, smoothed, has a peak of 19 at 4.3 eV.", "Light of 589 nm lies above the direct gap, so the index there is the real part of a complex one, which we haven't tested and which can change fast with the wavelength. The mean index rises by 0.0885 from 656 to 486 nm, for an Abbe number of 37.8, which doesn't count, since the crystal absorbs at or near those wavelengths.", "Sunlight (AM1.5G) offers 52.1 mA/cm² above the band gap of 0.90 eV, of which a film 500 nm thick on a mirror, with no reflection at its front, absorbs 34.1 by direct transitions. With only the radiative loss of a perfect absorber with that gap, a film's efficiency would be 18.8%. With so indirect a gap a real film also absorbs with a phonon's help, as silicon does, and could be far more efficient.", "The onsets share the error of HSE06's gap. In our tests on 27 semiconductors to which it gave under 1 eV, HSE06 missed the measured gap by 0.2 eV on average.", "The remaining notes are on the crystal's structure and ground state.", "At its size, the gap in r²SCAN+rVV10 is typically 20 to 40% too narrow, by our tests, and can be under half the real one."]}, "run_times": {"this_property": ["HSE06 single point with band energies (12 atoms, 70 k-points, bands at 6 k-points): 30 s on 16 vCPUs (AMD EPYC).", "r²SCAN+rVV10 single point with independent-particle optics (12 atoms, 120 k-points, 50 empty bands): 13 min on 4 vCPUs (AMD EPYC).", "r²SCAN+rVV10 single point with independent-particle optics (12 atoms, 120 k-points, 1 k-point for the optics, 18 empty bands): 11 s on 16 vCPUs (Intel Xeon).", "Together these used 62 vCPU-minutes."]}}